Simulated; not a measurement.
{"formula": "Ca2Cu3InGa4", "space_group": "P-4m2", "property": "relaxed structure and formation energy", "method": {"name": "r²SCAN", "program": "dft", "known_error": "On alloys and other crystals with few anions or none in our tests, it missed measured formation enthalpies by 0.05 eV per atom and volumes by 1.5% on average. Its competing phases and elements may have used any of our builds. Put on one zero, their energies agreed within 0.13 meV per atom in nine of ten, but about one magnetic run in fifty ended in another state."}, "notes": ["A learned potential took the relaxation's first steps, and DFT finished it. No distortion of lower symmetry was looked for, except any that an order of spins or orbitals brings, so the crystal may be unstable against one.", "The hull is built from a list of measured and predicted phases of these elements, in the same method. Most of those were relaxed by a learned potential and then loosely by DFT, which in a few left the potential's cell as it was.", "In our tests the cohesive energies of 22 transition metals missed by 0.4 eV per atom on average, and a compound carries its elements' errors in proportion.", "The states at the Fermi level are averaged over about 0.1 eV.", "A label such as Cu1 counts that element's sites, in the structure's order.", "The formation energy is relative to fcc Ca, fcc Cu, tetragonal In and α-Ga.", "Our list of phases has no other structure of this formula, so none was compared."], "structure": {"cell": {"a": 4.174, "c": 10.689}, "sites": [["Ca", "2g", 0, 0.5, 0.2621], ["Cu", "1a", 0, 0, 0], ["Cu", "2g", 0, 0.5, 0.6235], ["In", "1b", 0.5, 0.5, 0], ["Ga", "1c", 0.5, 0.5, 0.5], ["Ga", "1d", 0, 0, 0.5], ["Ga", "2g", 0, 0.5, 0.8463]], "relaxed_in": "r²SCAN", "before_relaxation": {"source": "a calculated one from the Alexandria database", "space_group": "P-4m2", "cell": {"a": 4.205, "c": 10.902}, "sites": [["Ca", "2g", 0, 0.5, 0.2636], ["Cu", "1a", 0, 0, 0], ["Cu", "2g", 0, 0.5, 0.625], ["In", "1b", 0.5, 0.5, 0], ["Ga", "1c", 0.5, 0.5, 0.5], ["Ga", "1d", 0, 0, 0.5], ["Ga", "2g", 0, 0.5, 0.8455]]}}, "values": {"formation_energy_eV_per_atom": -0.354, "energy_above_hull_meV_per_atom": 48, "cohesive_energy_eV_per_atom": 3.31, "band_gap_eV": 0.0, "states_at_fermi_level_per_eV_per_atom": 0.38, "unenhanced_sommerfeld_coefficient_mJ_per_K2_per_mol_of_atoms": 0.89, "density_g_per_cm3": 5.92, "volume_Å3_per_atom": 18.63, "magnetic_order": "none", "dimensions_of_bonding": 3, "is_polar": false, "nearest_neighbours_Å": {"Cu–Ga": 2.38, "In–Ga": 2.66, "Ca–Ga": 3.17}, "neighbours": {"Ca": "8 Ga (4 at 3.17 and 4 at 3.29 Å), 6 Cu (4 at 3.19 and 2 at 3.49 Å) and 2 In at 3.49 Å", "Cu1": "4 Ga at 2.66 Å, 4 In at 2.95 Å and 4 Ca at 3.49 Å [distorted cuboctahedron]", "Cu2": "5 Ga (1 at 2.38 and 4 at 2.47 Å) and 4 Ca at 3.19 Å", "In": "4 Ga at 2.66 Å, 4 Cu at 2.95 Å and 4 Ca at 3.49 Å [distorted cuboctahedron]", "Ga1 and Ga2": "4 Cu at 2.47 Å, 4 Ga at 2.95 Å and 4 Ca at 3.29 Å [distorted cuboctahedron]", "Ga3": "3 Cu (1 at 2.38 and 2 at 2.66 Å), 2 In at 2.66 Å and 4 Ca at 3.17 Å"}, "shortest_distances_of_other_pairs_Å": {"Cu–Cu": 3.96}, "lowest_mixture_of_other_formulas": [{"formula": "CaCu9Ga4", "space_group": "I4/mcm", "share_of_atoms": 0.4, "formation_energy_eV_per_atom": -0.201, "structure_is_from": "Alexandria"}, {"formula": "CaGa2", "space_group": "P6_3/mmc", "share_of_atoms": 0.236, "formation_energy_eV_per_atom": -0.601, "structure_is_from": "the Materials Project"}, {"formula": "CaCuGa3", "space_group": "Cmcm", "share_of_atoms": 0.214, "formation_energy_eV_per_atom": -0.424, "structure_is_from": "Alexandria"}, {"formula": "CaIn2", "space_group": "P6_3/mmc", "share_of_atoms": 0.15, "formation_energy_eV_per_atom": -0.594, "structure_is_from": "the Materials Project"}], "energy_above_that_mixture_meV_per_atom": 48}, "notes_on_the_results": {"notes": ["No lower state came from starting with parallel spins."]}, "run_times": {"relaxation_and_ground_state": ["The learned potential PET-MAD, first guess at the structure, which DFT may not use (10 atoms): 13 s on 4 vCPUs (AMD EPYC).", "r²SCAN single point, 5 runs (10 atoms): from 12 s (196 k-points, light settings) to 27 s (486 k-points) on 4 vCPUs (AMD EPYC), summing to 1.7 min.", "r²SCAN relaxation (10 atoms, 196 k-points, 5 steps): 28 s on 4 vCPUs (AMD EPYC).", "r²SCAN relaxation (10 atoms, 486 k-points, 4 steps): 15 s on 16 vCPUs (AMD EPYC).", "r²SCAN single point with band energies (10 atoms, 256 k-points, bands at 126 k-points): 15 s on 16 vCPUs (AMD EPYC).", "Together these used 17 vCPU-minutes."]}}